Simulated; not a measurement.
{"material": "amorphous La₆₇Mg₂₃Hf₁₀ oxide", "nominal_atomic_percent": {"Hf": 4.11, "La": 27.52, "Mg": 9.45, "O": 58.93}, "how_its_cells_were_made": "The learned potential PET-MAD-S 1.6 cooled 6 melts of about 102 atoms (starting temperature 3300 to 3800 K) at 72 to 83 K/ps, with its pressure corrected to DFT's, to 45% of their starting temperature, and then to 300 K in a few ps. VASP, in r²SCAN+rVV10 without spin, then relaxed each glass's atoms and volume at 0 K. Springs kept the hot anions from pairing. So fast a quench leaves more disorder than a real glass has, and the composition may really crystallise or unmix.", "cell": "Number 5 of 6. One cell's values scatter about the glass's.", "atoms_in_the_cell": {"Hf": 4, "La": 28, "Mg": 10, "O": 60}, "structure": {"method": "A learned potential's quench, last relaxed in r²SCAN+rVV10 by our DFT code.", "cubic_cell_side_angstrom": 11.61, "positions_angstrom": {"Hf": [[3.93, 11.54, 3.84], [0.06, 11.53, 4.75], [11.3, 3.06, 3.13], [7.27, 10.07, 2.45]], "La": [[5.67, 8.79, 5.22], [1.26, 0.51, 1.25], [4.96, 7.7, 8.58], [8.99, 6.12, 8.67], [7.47, 6.55, 2.99], [0.7, 0.35, 8.23], [10.22, 5.97, 0.72], [7.0, 0.37, 10.57], [0.75, 4.08, 8.74], [8.0, 2.45, 2.89], [6.43, 4.55, 5.57], [3.12, 6.31, 5.49], [9.42, 2.01, 6.62], [3.93, 3.8, 2.58], [10.18, 8.53, 4.58], [6.34, 4.42, 11.6], [1.88, 8.97, 2.66], [2.95, 6.37, 11.28], [10.59, 9.72, 11.07], [7.39, 8.28, 11.15], [3.58, 2.14, 9.98], [5.7, 0.83, 7.18], [10.33, 5.4, 5.53], [8.75, 9.76, 7.85], [2.85, 9.96, 10.32], [9.7, 2.49, 10.88], [0.65, 8.17, 7.61], [2.44, 2.67, 5.84]], "Mg": [[7.3, 3.3, 8.51], [7.76, 11.38, 4.98], [0.8, 6.05, 3.24], [0.99, 4.05, 0.39], [2.81, 10.11, 6.26], [4.42, 7.13, 2.41], [4.79, 9.58, 0.94], [9.96, 11.25, 2.13], [4.33, 4.73, 8.15], [4.97, 0.92, 1.36]], "O": [[3.75, 0.36, 5.84], [9.75, 3.28, 4.49], [9.72, 11.22, 5.68], [2.54, 4.75, 7.24], [10.36, 6.57, 3.1], [5.01, 0.35, 9.45], [2.2, 2.15, 8.04], [6.1, 8.42, 1.9], [4.7, 2.56, 0.39], [3.38, 8.25, 1.1], [10.56, 0.38, 0.36], [1.38, 2.84, 1.84], [7.63, 2.23, 0.48], [3.72, 8.37, 6.66], [9.89, 8.03, 6.88], [6.86, 10.44, 6.61], [7.88, 8.91, 4.06], [6.59, 4.22, 3.01], [8.37, 10.22, 10.11], [10.99, 1.11, 3.09], [2.36, 10.35, 8.18], [11.26, 10.11, 3.2], [9.74, 7.48, 10.56], [4.63, 5.56, 1.24], [4.05, 4.08, 4.87], [8.42, 4.15, 7.13], [7.8, 6.17, 0.69], [6.19, 11.03, 0.97], [0.26, 1.54, 5.96], [0.82, 10.11, 5.93], [4.83, 5.66, 9.85], [5.24, 5.98, 6.94], [11.15, 5.79, 7.79], [11.07, 4.32, 10.78], [7.82, 1.4, 8.55], [4.69, 1.66, 3.12], [5.39, 3.11, 8.03], [8.2, 6.07, 5.09], [7.35, 7.84, 8.75], [3.57, 11.09, 1.7], [7.32, 1.69, 5.48], [5.12, 9.02, 10.62], [8.32, 0.09, 3.07], [0.79, 4.32, 4.29], [5.9, 10.79, 3.92], [2.64, 6.72, 3.25], [8.86, 9.56, 1.3], [10.8, 2.2, 8.73], [1.08, 9.82, 0.48], [11.08, 9.93, 8.8], [3.51, 9.56, 4.26], [0.94, 5.83, 1.2], [1.88, 0.3, 3.78], [1.91, 0.61, 10.56], [5.37, 6.76, 4.14], [10.06, 3.6, 1.69], [2.28, 4.13, 10.56], [8.07, 4.27, 9.99], [0.58, 7.16, 5.19], [2.35, 7.74, 9.48]]}}, "density": {"method": "The volume that VASP's r²SCAN+rVV10 gave after the learned potential's quench.", "known_error": "It was 4% from the measured density (root mean square) in 45 oxide glasses and dense films.", "g_per_cm3": 6.16}, "thermal_conductivity": {"method": "Calculated by the harmonic theory of Allen and Feldman, in r²SCAN+rVV10 without spin, by our plane-wave PAW DFT code. That relaxed the cell's atoms again at its volume, to 0.003 eV/Å, and found its force constants by perturbation theory, at 500 eV and Γ. They were interpolated to 4×4×4 wavevectors, with the long-ranged forces of the Born charges. A mode's diffusivity sums its couplings to the others by the heat flux, and we gave that sum's delta function a Gaussian's standard deviation of 0.9 meV, which is four spacings of the lower half of the modes. The modes have Bose–Einstein statistics, and the structure is frozen at every temperature. Anharmonicity, the long free paths of sound waves, any electrons' heat and a film's interfaces are left out.", "known_error": "It usually reads low, and it failed its check on films. For about 55 bulk oxide glasses at room temperature, it gave a median 0.8 of the measured value, and 0.65 to 1.1 for eight in ten. About a quarter of those were measured as diffusivities, which we multiplied by our own heat capacities. For 19 oxide and nitride films the median was 0.8 too, but that range was 0.5 to 1.6, and it predicted the changes between one laboratory's films no better than assuming none. In–Zn and In–Ga–Zn oxides read 0.45 to 0.75, and no oxide of Hf or Zr could be checked. Other temperatures are nearly unchecked, and the cold values can be much lower still, as Si₃N₄'s was at 100 K.", "at_300_k_w_per_m_k": 0.79, "along_x_y_and_z_at_300_k_w_per_m_k": [0.793, 0.773, 0.804], "by_temperature_w_per_m_k": {"100 K": 0.435, "150 K": 0.582, "200 K": 0.681, "250 K": 0.746, "300 K": 0.79, "400 K": 0.841, "500 K": 0.868, "600 K": 0.883}}, "dielectric_response": {"method": "Perturbation theory in r²SCAN+rVV10 by our DFT code, on a shifted 2×2×2 mesh, with the ions' part from the harmonic modes at Γ. One soft mode can dominate that part in a cell.", "known_error": "These weren't themselves checked against measurements. In 356 oxide cells both constants were a median 2% above those of a method in VASP, whose static constant erred by about 25% against measured oxides. That one was 1.6 to 1.8 times too high for five of nine films with much La or Zr, and only 0.4 to 0.6 of the four highest measured constants, those of Nb₂O₅, SrTa₂O₆, LaLuO₃ and a bismuth borate.", "electronic_dielectric_constant": 4.14, "static_dielectric_constant": 26.5, "mean_born_charges_e": {"Hf": 4.8, "La": 4.07, "Mg": 1.95, "O": -2.54}}, "run_times": ["r²SCAN+rVV10 relaxation, perturbation theory with a field and Allen–Feldman sums in our DFT code (102 atoms): 769 s on 16 vCPUs (AMD EPYC)."]}